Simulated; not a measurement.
{"material": "amorphous In₇₃Sn₂₇ oxide", "family": "amorphous oxide semiconductors", "design": {"base": "In", "second": "Sn", "second_percent": 27, "third": null, "third_percent": 0, "fourth": null, "fourth_percent": 0}, "nominal_atomic_percent": {"In": 27.7, "O": 62.05, "Sn": 10.25}, "method": "One cell of this glass, which learned potentials quenched from the melt and DFT then relaxed. One cell's values scatter about the glass's. Springs kept the hot anions from pairing. So fast a quench leaves more disorder than a real glass has, and the composition may really crystallise or unmix. VASP then calculated the cells in r²SCAN+rVV10 at one k-point, without spin. A cell counts as relaxed if no force is over 0.15 eV/Å. A learned potential proposes how the ions follow a strain or a field, and directions in which it slides are pinned. That can leave one cell's modulus a fifth too high. The moduli are Voigt's averages, an upper bound. Neighbours are counted within 1.32 times the cation's usual distance to its three nearest anions, and their means are over the cations. The mean bond length averages each kind of bond's median. The formation energy is from the elements' crystals and molecules, whose runs had their own cutoff and k-meshes, with no correction. The electrons' responses are plain r²SCAN's. ε∞ is from our DFT code, by perturbation theory on a 3×3×3 mesh, with the cells as VASP had relaxed them. The ions' part of κ is VASP's, with Born charges from a finite field at one k-point. The spectrum is VASP's, of independent electrons on a 3×3×3 mesh, with the empty bands raised by HSE06's shift. Tauc's line is fitted where α is 30,000 to 200,000 per cm, and no gap is given where it ends well below the cells' lowest transitions. The index is at 633 nm, from our DFT code's ε∞, with that spectrum's dispersion.", "check_against_measurements": {"summary": "Against measurements on dense films and bulk glasses of oxides and oxynitrides, this method's mean error, and its root-mean-square error in a change, were: density 1% low and 5% (45 cases); Young's modulus 18% low and 21% (29 cases); index 1% high and 3% (34 cases); dielectric constant κ 3% low and 37% (76 cases); Tauc gap 13% low and 23% (31 cases, and 1 with no value). Over amorphous materials of all sorts, they were 1% high and 2% for 50 bond lengths, and 1% high and 13% for 53 coordination numbers. No formation energy or thermal conductivity was compared. Those cases had ε∞ from VASP's finite field at one k-point, so the index and κ with our DFT code's ε∞ haven't been compared with measurements.", "properties": {"density": {"bar": "met", "least_change_taken_as_resolved": "12%"}, "Young's modulus": {"bar": "missed, with an error in a change of 21% (23% among films), against a bar of 11% and 64% for predicting no change", "least_change_taken_as_resolved": "26%"}, "refractive index": {"bar": "missed, with an error in a change of 4.1% among films, against a bar of 3.5% and 19% for predicting no change", "least_change_taken_as_resolved": "7%"}, "dielectric constant κ": {"bar": "missed, with an error in a change of 37% (45% among films), against a bar of 15% and 90% for predicting no change", "least_change_taken_as_resolved": "57%"}, "mean bond length": {"bar": "missed, with an error in a change of 2.7% among films, against a bar of 2% and 22% for predicting no change", "least_change_taken_as_resolved": "4%"}, "mean coordination number": {"bar": "missed, with an error in a change of 13% (15% among films), against a bar of 10% and 69% for predicting no change", "least_change_taken_as_resolved": "17%"}}}, "atoms_in_the_cell": {"In": 28, "O": 62, "Sn": 10}, "density_g_per_cm3": 6.721, "youngs_modulus_gpa": 90.551, "mean_coordination": 5.711, "mean_bond_length_angstrom": 2.126, "formation_energy_ev_per_atom": -1.75, "static_dielectric_constant": 16.226, "refractive_index": 2.192, "bulk_modulus_gpa": 102.595, "shear_modulus_gpa": 33.466, "electronic_dielectric_constant": 4.464, "hse06_gap_between_levels_at_gamma_ev": 1.995, "failures": [], "structure_from_the_learned_potential": {"cubic_cell_side_angstrom": 11.023, "positions_angstrom": {"In": [[6.352, 6.209, 6.004], [3.875, 4.131, 4.509], [6.428, 4.584, 8.913], [0.605, 6.883, 9.622], [1.441, 6.922, 6.252], [7.267, 9.738, 7.552], [9.529, 2.007, 4.391], [9.218, 8.928, 4.865], [3.994, 10.578, 2.619], [0.662, 4.18, 4.95], [1.678, 9.459, 0.217], [5.255, 10.122, 10.468], [5.153, 1.72, 7.841], [3.202, 5.654, 0.706], [4.473, 2.536, 0.075], [8.508, 1.659, 10.19], [1.347, 2.308, 10.289], [10.344, 9.66, 7.852], [7.15, 0.436, 2.036], [0.915, 7.263, 2.551], [8.874, 8.878, 10.607], [10.284, 4.29, 0.964], [10.228, 10.433, 2.077], [6.782, 8.578, 2.82], [3.228, 4.678, 7.944], [1.237, 10.057, 4.777], [8.274, 3.379, 6.882], [4.327, 10.328, 5.779]], "O": [[2.775, 3.723, 0.109], [8.737, 0.13, 0.65], [10.066, 3.843, 3.511], [4.73, 6.061, 4.778], [5.454, 4.508, 0.776], [7.588, 7.672, 6.87], [6.345, 1.916, 0.786], [3.415, 9.255, 9.958], [7.503, 8.083, 0.853], [3.46, 1.387, 1.684], [5.099, 8.932, 4.257], [5.587, 3.484, 3.429], [10.487, 7.991, 6.395], [2.434, 6.615, 8.441], [9.675, 7.636, 9.023], [0.945, 10.456, 6.792], [4.581, 6.745, 10.58], [3.538, 8.926, 7.269], [8.099, 7.442, 4.01], [4.811, 0.925, 9.779], [10.935, 8.969, 3.576], [5.39, 7.115, 2.228], [8.539, 3.334, 0.509], [10.366, 2.23, 9.366], [1.651, 7.131, 0.418], [7.263, 2.429, 8.652], [10.276, 6.125, 1.936], [8.352, 10.086, 3.183], [6.46, 4.311, 6.812], [0.154, 5.756, 7.483], [8.664, 10.326, 9.086], [2.316, 8.102, 4.826], [10.645, 8.923, 0.671], [0.449, 2.549, 1.189], [7.377, 5.895, 10.07], [2.423, 4.928, 5.961], [10.428, 3.143, 6.333], [5.699, 0.396, 3.681], [1.226, 10.889, 1.727], [4.628, 3.497, 8.956], [3.429, 0.622, 7.258], [1.795, 0.342, 9.968], [0.944, 9.014, 9.094], [8.589, 5.409, 5.61], [7.821, 2.145, 3.108], [0.127, 4.885, 10.161], [0.049, 0.834, 3.775], [7.916, 1.816, 5.652], [2.098, 3.129, 3.838], [1.721, 3.292, 8.4], [6.032, 0.107, 6.669], [2.726, 5.947, 2.762], [0.169, 6.169, 4.454], [7.669, 5.353, 2.295], [2.918, 0.082, 4.328], [4.996, 6.138, 7.785], [8.943, 10.264, 6.358], [5.988, 8.864, 9.021], [4.691, 2.566, 5.825], [2.892, 8.777, 2.232], [8.94, 4.761, 8.279], [5.668, 10.024, 1.431]], "Sn": [[6.964, 3.556, 1.83], [2.374, 10.362, 8.311], [10.841, 3.91, 8.342], [9.196, 5.748, 3.648], [1.648, 1.672, 2.545], [6.194, 2.002, 4.657], [6.367, 6.4, 0.621], [3.868, 7.459, 3.566], [4.231, 7.692, 8.782], [9.263, 6.557, 7.3]]}}, "structure_relaxed_by_dft": {"cubic_cell_side_angstrom": 11.005, "positions_angstrom": {"In": [[6.356, 6.183, 5.989], [3.83, 4.171, 4.428], [6.42, 4.581, 8.926], [0.619, 6.855, 9.601], [1.453, 6.936, 6.257], [7.265, 9.72, 7.553], [9.497, 1.998, 4.408], [9.196, 8.906, 4.877], [3.976, 10.573, 2.605], [0.645, 4.188, 4.954], [1.682, 9.434, 0.217], [5.286, 10.094, 10.459], [5.152, 1.723, 7.818], [3.171, 5.641, 0.691], [4.478, 2.515, 0.054], [8.504, 1.618, 10.172], [1.346, 2.305, 10.279], [10.342, 9.66, 7.859], [7.135, 0.434, 2.065], [0.899, 7.268, 2.552], [8.874, 8.823, 10.601], [10.27, 4.287, 0.97], [10.205, 10.416, 2.088], [6.765, 8.552, 2.824], [3.247, 4.656, 7.881], [1.218, 10.059, 4.785], [8.262, 3.335, 6.908], [4.325, 10.335, 5.748]], "O": [[2.778, 3.701, 0.122], [8.724, 0.119, 0.676], [10.031, 3.833, 3.52], [4.734, 6.064, 4.763], [5.502, 4.48, 0.692], [7.583, 7.661, 6.863], [6.344, 1.883, 0.778], [3.434, 9.238, 9.95], [7.476, 8.081, 0.858], [3.455, 1.4, 1.675], [5.079, 8.935, 4.237], [5.551, 3.511, 3.366], [10.479, 7.989, 6.406], [2.439, 6.597, 8.413], [9.67, 7.607, 9.022], [0.956, 10.456, 6.798], [4.563, 6.717, 10.552], [3.544, 8.913, 7.247], [8.072, 7.42, 4.016], [4.816, 0.899, 9.746], [10.904, 8.961, 3.582], [5.362, 7.098, 2.212], [8.54, 3.318, 0.484], [10.355, 2.2, 9.338], [1.638, 7.105, 0.426], [7.249, 2.408, 8.655], [10.249, 6.126, 1.928], [8.324, 10.068, 3.212], [6.457, 4.286, 6.81], [0.158, 5.727, 7.457], [8.656, 10.308, 9.101], [2.308, 8.102, 4.804], [10.635, 8.886, 0.698], [0.447, 2.551, 1.194], [7.371, 5.96, 10.016], [2.416, 4.947, 5.925], [10.407, 3.107, 6.327], [5.66, 0.426, 3.71], [1.218, 10.875, 1.713], [4.621, 3.487, 8.942], [3.421, 0.64, 7.229], [1.789, 0.339, 9.954], [0.963, 8.986, 9.081], [8.584, 5.393, 5.612], [7.802, 2.162, 3.107], [0.142, 4.86, 10.146], [0.028, 0.822, 3.776], [7.862, 1.812, 5.643], [2.064, 3.14, 3.817], [1.735, 3.29, 8.385], [6.017, 0.091, 6.688], [2.729, 5.909, 2.768], [0.158, 6.182, 4.443], [7.659, 5.343, 2.284], [2.888, 0.108, 4.303], [5.001, 6.124, 7.761], [8.94, 10.263, 6.364], [6.001, 8.822, 9.017], [4.646, 2.616, 5.8], [2.868, 8.761, 2.218], [8.928, 4.741, 8.283], [5.659, 10.008, 1.45]], "Sn": [[6.971, 3.545, 1.794], [2.398, 10.354, 8.304], [10.832, 3.887, 8.324], [9.179, 5.737, 3.645], [1.64, 1.664, 2.548], [6.155, 2.067, 4.634], [6.353, 6.395, 0.608], [3.853, 7.452, 3.554], [4.232, 7.677, 8.758], [9.252, 6.537, 7.299]]}}, "run_times": ["r²SCAN response to a field in our DFT code, 4 runs (100 to 103 atoms): 30 to 36 s each on one H100."]}